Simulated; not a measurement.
{"formula": "MoO(PO4)", "space_group": "Pnma", "property": "orbital make-up of the electronic states", "method": {"name": "r²SCAN+U (U = 2.7 eV on Mo), with Löwdin's projections of the states", "program": "our DFT code", "known_error": "In our tests on eleven compounds of Cr to Ni, VASP's U, which acts on other orbitals than our DFT code's, gave the d states 1 to 9 points more of the valence edge, in one made the lowest empty state another band's, and moved the d states' centre up by up to 0.4 eV and the anion's p down by up to 0.6 in the five where those were compared, while another choice of orbitals often changes a share by 10 to 60% of itself."}, "notes": ["Our DFT code projects the states on free atoms' orbitals, made orthogonal by Löwdin's method, and our own script averages over energy, so counts and shares are approximate.", "A shell's centre is the mean energy of the middle 80% of its filled states, over all its element's atoms, and its marks are the means around their 10% and 90% points. Its count includes its share of the bonds, so a formally empty shell has one too.", "What a shell has below the lowest energy that is counted, as in the 2s bands of N, O and F, is left out, so its count can be short.", "Energies are from the valence-band top, and states are counted down to −12 eV. A shell may have gaps between its marks, so its centre is a mean and needn't be a level. Weight in a distant band can pull a mark far out, and the centre too.", "The U lowers the filled states of the shell that it acts on and raises the empty ones, so these figures depend on its size.", "The shares of the highest filled and the lowest empty state are means over any states that are degenerate with them. Those within 0.3 eV can differ, since a flatter band nearby can outweigh that state.", "The rest of the states lies in shells that aren't named, such as most elements' outer s, or in no orbital, as between the atoms. Most metals' empty p shells aren't projected on, so their neighbours' counts and shares take in part of that weight.", "The remaining notes are on the crystal's structure and ground state.", "The gap in r²SCAN+U may be too narrow, but a U on Mo or W can also open a gap in a crystal that is really a metal.", "r²SCAN+U can choose the wrong magnetic order, or give one to a crystal that really has none.", "A U can give moments to a compound with one d electron that really has none, as it does the metal SrVO₃, and VO₂, whose ions really pair."], "caution": "The crystal's structure or ground state is in some doubt; see the notes after the results.", "structure": {"cell": {"a": 7.632, "b": 6.366, "c": 7.38}, "sites": [["Mo", "4c", 0.1717, 0.25, 0.227], ["P", "4c", 0.3765, 0.25, 0.6204], ["O", "4c", 0.0474, 0.25, 0.9901], ["O", "4c", 0.2182, 0.25, 0.4933], ["O", "4c", 0.3871, 0.25, 0.1719], ["O", "8d", 0.1289, 0.5581, 0.2456]], "relaxed_in": "r²SCAN+U (U = 2.7 eV on Mo)", "starting_structure": "a calculated one from the Alexandria database"}, "values": {"filled_shells": {"Mo 4d": {"electrons_per_atom": 3.5, "centre_eV": -4.87, "lower_mark_eV": -7.8, "upper_mark_eV": -0.7}, "P 3p": {"electrons_per_atom": 1.0, "centre_eV": -6.31, "lower_mark_eV": -7.6, "upper_mark_eV": -3.3}, "O 2p": {"electrons_per_atom": 4.9, "centre_eV": -4.07, "lower_mark_eV": -7.5, "upper_mark_eV": -1.8}}, "shares_within_0.3_eV_of_the_valence_band_top_percent": {"O 2p": 48, "Mo 4d": 46, "P 3p": 2, "the rest": 4}, "shares_within_0.3_eV_of_the_conduction_band_bottom_percent": {"Mo 4d": 65, "O 2p": 29, "P 3p": 1, "the rest": 4}, "shares_of_the_highest_filled_state_percent": {"O 2p": 52, "Mo 4d": 44, "P 3p": 1, "the rest": 3}, "shares_of_the_lowest_empty_state_percent": {"Mo 4d": 67, "O 2p": 26, "P 3p": 3, "the rest": 5}}, "ground_state": {"method": "r²SCAN+U", "program": "our DFT code", "energy_above_hull_meV_per_atom": 8, "magnetic_order": "antiferromagnetic"}, "notes_on_the_results": {"notes": ["The remaining notes are on the crystal's structure and ground state.", "The crystal lies 8 meV per atom above another structure of this formula, one from the Materials Project in space group P4/n.", "The electrons with a U may settle in several states, and this is the lowest that a search found in this cell."]}, "run_times": {"this_property": ["Our DFT code, r²SCAN+U single point with density of states (28 atoms, 4×4×4 k-mesh, 576-point k-mesh for the density of states, spin-polarised): 3.4 min on 16 vCPUs (AMD EPYC)."]}}